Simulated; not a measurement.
{"material": "amorphous SiO₂/largely crystalline HfO₂ with an oxide layer of 75% Y and 25% Gd", "family": "dipole layers between amorphous silica and largely crystalline hafnia", "design": {"dopant": "Y", "codopant": "Gd", "share": 25}, "added_cations_1e14_per_cm2": {"Gd": 1.81, "Y": 5.44}, "method": "Learned potentials made this structure. NEP89 quenched the two films, and PET-MAD relaxed them, and then, with every mass set to 25 u, melted the middle of the stack at 5000 K, held it at 3200 K for 4.5 ps, cooled it to 1400 K in 9 ps and then to 100 K, and relaxed it. r²SCAN in VASP at 420 eV (PAW, Γ point, dipole correction) then relaxed it for up to 12 steps, towards 0.12 eV/Å. Atoms tagged 0 stayed where the potentials put them, and those tagged 2 moved as one body. A threshold shift is the vacuum step of a blank, which is the same stack with a layer of HfO₂, less this stack's. The learned potential is poor for open 4f shells, so it melted Y in place of Gd, and only the DFT relaxation tells the two apart. There Gd is trivalent, with its 4f electrons held in the core, so their levels are left out of the gap. Our DFT code has no PAW file of Eu, Gd or Yb with 4f in the core, so VASP calculated these cells. The undoped ones are our DFT code's.", "check_against_measurements": "This method missed its check: for six elements, differences between mean shifts were 0.32 V off, where 0.25 was allowed and predicting no change gives 0.44. That supports a large change's direction, and not its size. The other quantities are unchecked. Measured with Gd alone, in other stacks: about −0.35 V from a cap of unknown dose, though +0.11 V without the gate's silicon overlayer (Caraveo-Frescas et al., Applied Physics Letters, 2012). Measured with Y alone, in other stacks: −0.14 V for 0.1 nm of its oxide, and −0.22 V for 0.7 nm (Zheng et al., IEEE Transactions on Electron Devices, 2022).", "limits": "There is no silicon channel, gate metal or fixed charge, and the layer was put at the interface by hand. The potentials have no explicit long-range electrostatics. PET-MAD's energies favour large dipoles more than r²SCAN's do, so it probably exaggerates differences between layers. The slab's free faces can set its gap. The melt's height is fixed by an assumed volume for each oxide, which the added thickness mostly repeats.", "note": "This is one small glass. Its step scatters from glass to glass by 0.6 to 1.2 V, depending on the layer, so only the mean of many is a prediction. A state's shares are of its weight inside VASP's PAW spheres, and another division would give other shares.", "zero_of_the_shifts": "The blank only adds HfO₂ to HfO₂, which should shift nothing, yet its vacuum step lies 0.26 ± 0.05 V from that of the stack with no layer, for an unknown cause. So the zero of these shifts is unsure by about that much, and those from the blank were mostly more negative than the measured ones.", "threshold_shift_of_all_cells_V": {"mean": -0.417, "standard_error": 0.066, "cells": 128, "mean_from_the_stack_with_no_layer": -0.152}, "r2SCAN": {"vacuum_step_hafnia_less_silica_eV": -1.12, "slab_gap_eV": 4.375, "highest_filled_state_shares": {"O": 0.95, "Si": 0.0, "Hf": 0.05, "Gd": 0.0, "Y": 0.0}, "lowest_empty_state_shares": {"O": 0.2, "Si": 0.02, "Hf": 0.14, "Gd": 0.4, "Y": 0.25}, "threshold_shift_V": -0.297, "largest_force_left_eV_per_angstrom": 0.109, "dopants": {"Gd": {"effective_coordination_number": 4.78, "oxygen_bond_angstrom": 2.308, "share_of_its_oxygens_on_Si": 0.64, "share_of_its_oxygens_on_Hf": 0.55}, "Y": {"effective_coordination_number": 5.34, "oxygen_bond_angstrom": 2.257, "share_of_its_oxygens_on_Si": 0.46, "share_of_its_oxygens_on_Hf": 0.57}}, "Si_O_Si_bridges": 40, "oxygens_on_one_Si": 16, "O_O_bonds": 0}, "structure_from_the_learned_potentials": {"cell_angstrom": [10.5, 10.5, 29.0], "elements": "O O O O O O Si O O O O O Si Si O O Si O O Si O O Si Si O O O Si O Si Si O O O O O Si O O O Si O O Si Si Si O Si Si Si Si Si O O Si Si O O O O O Si O O Si O O O O O O O Hf O Hf Hf O Hf Hf Hf O Hf O O O O O O O Hf Hf O Hf Hf O O O O Hf O O O Hf O O O O Hf O O O O O Hf O O O Hf Hf Hf O Hf O O O Hf Hf O O O O O O O O O O Hf Hf O O O Hf O O Gd Y Y O Y O O O Y O O Gd O O Y O Y O O", "tags": "11011101000011110100001111110101011001101010001011111001111110011000000121112121222212212121211121221121211211122111211112222122112212222121112211111111111111111111", "positions_angstrom": [[9.02, 1.456, 16.399], [3.721, 8.225, 12.224], [5.738, 10.232, 6.146], [5.018, 6.173, 13.718], [1.954, 0.961, 16.492], [4.607, 1.33, 10.375], [6.43, 6.566, 7.375], [1.156, 2.728, 12.276], [1.25, 0.537, 7.26], [0.655, 1.933, 5.139], [3.642, 8.702, 6.585], [6.142, 5.999, 8.896], [5.374, 1.748, 11.761], [4.977, 6.46, 9.932], [10.069, 1.286, 8.929], [6.001, 0.362, 12.376], [0.728, 7.141, 7.776], [2.243, 1.806, 9.337], [9.621, 7.134, 5.229], [8.644, 1.46, 8.114], [10.139, 5.967, 7.533], [3.02, 0.403, 5.467], [0.62, 5.552, 13.241], [6.895, 9.998, 13.411], [6.166, 7.013, 11.035], [6.577, 2.739, 11.362], [9.01, 7.216, 10.827], [10.17, 2.863, 12.791], [0.461, 9.756, 5.034], [3.148, 2.127, 16.69], [0.999, 1.764, 8.296], [4.047, 5.354, 10.608], [2.16, 6.698, 7.123], [0.851, 7.198, 9.377], [7.866, 4.875, 10.507], [4.944, 6.432, 6.66], [1.363, 0.512, 5.643], [7.902, 2.535, 9.12], [8.342, 9.444, 13.023], [7.773, 0.113, 7.888], [3.441, 0.662, 9.507], [8.379, 9.39, 5.717], [2.181, 5.224, 13.53], [7.14, 9.61, 6.774], [4.124, 10.233, 6.524], [3.674, 7.267, 7.295], [4.353, 2.581, 12.662], [10.28, 2.947, 6.124], [0.131, 7.097, 10.801], [7.659, 6.302, 11.307], [2.448, 9.184, 11.77], [7.884, 3.262, 10.59], [10.489, 1.966, 18.364], [0.056, 8.493, 7.18], [9.87, 8.713, 5.727], [4.551, 7.728, 13.567], [1.942, 10.103, 12.972], [0.946, 8.326, 11.599], [10.179, 4.278, 13.74], [7.801, 6.029, 12.88], [9.133, 2.859, 11.559], [9.252, 5.818, 6.177], [8.962, 2.128, 6.662], [0.544, 5.723, 11.603], [8.242, 1.743, 14.991], [9.746, 4.379, 5.533], [3.961, 7.389, 8.89], [6.796, 8.162, 7.438], [7.65, 5.815, 6.582], [4.055, 0.388, 8.017], [0.745, 3.134, 7.439], [2.817, 9.894, 10.342], [5.174, 6.763, 22.436], [6.866, 7.202, 18.334], [5.408, 0.386, 18.141], [10.418, 7.17, 16.008], [5.173, 2.879, 23.909], [7.029, 8.495, 19.866], [3.423, 4.175, 23.539], [1.593, 0.629, 18.83], [1.674, 2.88, 23.912], [6.924, 9.426, 23.537], [10.424, 0.396, 22.151], [6.923, 2.926, 21.955], [8.721, 7.094, 20.277], [5.176, 8.132, 23.907], [5.173, 0.072, 23.961], [4.977, 9.481, 16.683], [3.421, 2.925, 21.954], [1.694, 5.904, 18.516], [3.423, 9.426, 23.537], [8.693, 9.637, 20.031], [6.921, 4.176, 23.539], [10.432, 3.303, 19.898], [7.257, 9.734, 17.925], [1.657, 4.426, 20.013], [3.423, 0.398, 22.147], [8.732, 1.766, 20.262], [8.671, 6.762, 22.437], [10.427, 8.176, 21.951], [3.346, 10.225, 18.452], [8.692, 4.267, 20.031], [10.424, 9.423, 23.538], [1.638, 1.86, 20.404], [3.424, 5.648, 22.15], [3.041, 7.598, 18.106], [5.197, 4.386, 20.099], [1.673, 6.762, 22.435], [3.499, 7.846, 14.823], [0.045, 4.509, 17.948], [1.663, 9.592, 20.215], [8.674, 8.131, 23.908], [8.673, 0.072, 23.966], [6.882, 3.131, 19.801], [5.06, 7.068, 20.203], [0.084, 6.913, 13.951], [10.424, 2.923, 21.957], [8.759, 0.624, 18.517], [10.433, 8.474, 19.844], [3.469, 3.361, 19.914], [7.222, 0.484, 14.712], [5.174, 1.512, 22.436], [3.424, 8.175, 21.952], [1.673, 5.321, 23.962], [5.173, 5.322, 23.964], [5.307, 5.776, 18.529], [1.673, 1.512, 22.439], [8.675, 2.881, 23.912], [1.634, 7.055, 20.244], [6.838, 4.501, 18.232], [8.67, 5.321, 23.965], [6.922, 5.648, 22.149], [1.558, 6.12, 16.352], [6.927, 8.176, 21.951], [1.673, 8.13, 23.906], [6.926, 0.4, 22.149], [1.674, 0.071, 23.964], [3.459, 8.575, 19.839], [10.422, 4.176, 23.541], [2.784, 2.391, 18.279], [5.326, 9.587, 19.809], [3.481, 4.931, 18.204], [8.675, 1.513, 22.44], [10.421, 5.648, 22.151], [0.508, 8.964, 15.6], [7.036, 5.28, 14.649], [2.828, 9.192, 16.395], [3.453, 5.546, 15.405], [7.604, 3.207, 14.909], [10.475, 9.338, 13.488], [8.445, 6.599, 16.039], [2.588, 3.384, 15.841], [9.631, 1.742, 13.944], [8.637, 5.763, 18.46], [5.904, 8.718, 13.934], [6.993, 1.716, 18.363], [0.334, 2.836, 16.371], [4.661, 1.669, 16.683], [5.448, 6.114, 16.392], [2.945, 3.933, 11.837], [10.446, 7.22, 18.149], [6.574, 8.188, 16.363], [5.044, 1.853, 20.109], [0.009, 9.932, 18.321]]}, "structure_after_r2SCAN": {"cell_angstrom": [10.5, 10.5, 29.0], "elements": "O O O O O O Si O O O O O Si Si O O Si O O Si O O Si Si O O O Si O Si Si O O O O O Si O O O Si O O Si Si Si O Si Si Si Si Si O O Si Si O O O O O Si O O Si O O O O O O O Hf O Hf Hf O Hf Hf Hf O Hf O O O O O O O Hf Hf O Hf Hf O O O O Hf O O O Hf O O O O Hf O O O O O Hf O O O Hf Hf Hf O Hf O O O Hf Hf O O O O O O O O O O Hf Hf O O O Hf O O Gd Y Y O Y O O O Y O O Gd O O Y O Y O O", "tags": "11011101000011110100001111110101011001101010001011111001111110011000000121112121222212212121211121221121211211122111211112222122112212222121112211111111111111111111", "positions_angstrom": [[8.81, 1.918, 16.185], [3.641, 8.368, 12.063], [5.738, 10.232, 6.146], [4.847, 6.411, 13.618], [1.678, 1.519, 16.228], [4.589, 1.565, 10.274], [6.43, 6.566, 7.375], [1.161, 2.923, 12.27], [1.25, 0.537, 7.26], [0.655, 1.933, 5.139], [3.642, 8.702, 6.585], [6.142, 5.999, 8.896], [5.356, 1.979, 11.649], [4.985, 6.522, 9.919], [10.067, 1.268, 8.927], [5.917, 0.553, 12.204], [0.728, 7.141, 7.776], [2.238, 1.893, 9.297], [9.621, 7.134, 5.229], [8.644, 1.46, 8.114], [10.139, 5.967, 7.533], [3.02, 0.403, 5.467], [0.485, 5.844, 13.186], [6.825, 10.195, 13.198], [6.15, 7.188, 10.942], [6.608, 2.916, 11.278], [8.937, 7.442, 10.7], [10.147, 3.096, 12.675], [0.461, 9.756, 5.034], [2.868, 2.68, 16.418], [0.999, 1.764, 8.296], [4.086, 5.43, 10.646], [2.16, 6.698, 7.123], [0.845, 7.302, 9.364], [7.894, 5.054, 10.421], [4.944, 6.432, 6.66], [1.363, 0.512, 5.643], [7.925, 2.612, 9.06], [8.255, 9.667, 12.755], [7.773, 0.113, 7.888], [3.453, 0.793, 9.464], [8.379, 9.39, 5.717], [2.057, 5.625, 13.468], [7.14, 9.61, 6.774], [4.124, 10.233, 6.524], [3.674, 7.267, 7.295], [4.382, 2.793, 12.613], [10.28, 2.947, 6.124], [0.054, 7.324, 10.753], [7.646, 6.486, 11.207], [2.385, 9.355, 11.679], [7.896, 3.44, 10.478], [10.188, 2.598, 18.113], [0.056, 8.493, 7.18], [9.87, 8.713, 5.727], [4.442, 7.978, 13.437], [1.972, 10.339, 12.869], [0.844, 8.591, 11.517], [10.136, 4.473, 13.686], [7.75, 6.221, 12.783], [9.193, 3.075, 11.392], [9.252, 5.818, 6.177], [8.962, 2.128, 6.662], [0.396, 5.939, 11.554], [8.09, 2.031, 14.742], [9.746, 4.379, 5.533], [3.961, 7.389, 8.89], [6.796, 8.162, 7.438], [7.65, 5.815, 6.582], [4.055, 0.388, 8.017], [0.745, 3.134, 7.439], [2.807, 10.036, 10.267], [4.85, 7.487, 22.137], [6.567, 7.844, 18.141], [5.137, 1.002, 17.858], [10.152, 7.705, 15.768], [4.85, 3.603, 23.61], [6.765, 9.201, 19.601], [3.1, 4.899, 23.24], [1.298, 1.26, 18.541], [1.35, 3.604, 23.613], [6.601, 10.15, 23.238], [10.1, 1.121, 21.852], [6.6, 3.65, 21.656], [8.424, 7.803, 20.007], [4.853, 8.856, 23.608], [4.85, 0.796, 23.662], [4.742, 10.103, 16.404], [3.098, 3.649, 21.655], [1.398, 6.554, 18.289], [3.1, 10.15, 23.238], [8.417, 10.33, 19.79], [6.598, 4.9, 23.24], [10.126, 3.959, 19.611], [6.989, 10.362, 17.692], [1.368, 5.08, 19.731], [3.1, 1.122, 21.848], [8.418, 2.459, 19.983], [8.348, 7.486, 22.138], [10.104, 8.9, 21.652], [3.066, 10.857, 18.157], [8.383, 4.928, 19.775], [10.1, 10.147, 23.239], [1.334, 2.526, 20.105], [3.101, 6.372, 21.851], [2.749, 8.231, 17.836], [4.895, 5.032, 19.823], [1.35, 7.486, 22.136], [3.396, 8.268, 14.66], [-0.272, 5.145, 17.726], [1.372, 10.261, 19.922], [8.351, 8.855, 23.609], [8.35, 0.796, 23.667], [6.591, 3.785, 19.51], [4.698, 7.734, 19.94], [-0.152, 7.169, 13.838], [10.101, 3.647, 21.658], [8.474, 1.269, 18.268], [10.144, 9.147, 19.563], [3.17, 4.001, 19.613], [7.165, 0.678, 14.516], [4.851, 2.236, 22.137], [3.101, 8.899, 21.653], [1.35, 6.045, 23.663], [4.85, 6.046, 23.665], [5.022, 6.429, 18.313], [1.35, 2.236, 22.14], [8.352, 3.605, 23.613], [1.325, 7.742, 19.976], [6.55, 5.136, 17.962], [8.346, 6.046, 23.666], [6.599, 6.372, 21.85], [1.26, 6.641, 16.166], [6.604, 8.9, 21.652], [1.35, 8.854, 23.607], [6.603, 1.124, 21.85], [1.351, 0.795, 23.665], [3.164, 9.245, 19.552], [10.099, 4.9, 23.242], [2.469, 3.02, 17.984], [5.035, 10.241, 19.522], [3.197, 5.579, 17.913], [8.352, 2.237, 22.141], [10.098, 6.372, 21.852], [0.291, 9.472, 15.299], [6.827, 5.627, 14.555], [2.622, 9.768, 16.076], [3.22, 6.051, 15.393], [7.453, 3.483, 14.558], [10.357, 10.0, 13.258], [8.19, 7.142, 15.87], [2.326, 3.925, 15.552], [9.506, 1.918, 13.719], [8.339, 6.428, 18.229], [5.833, 8.933, 13.752], [6.702, 2.345, 18.093], [0.072, 3.508, 16.118], [4.397, 2.285, 16.418], [5.205, 6.728, 16.246], [2.95, 4.19, 11.965], [10.172, 7.853, 17.896], [6.341, 8.767, 16.145], [4.724, 2.521, 19.822], [-0.292, 10.568, 18.053]]}, "run_times": ["melt and quench of 2 cells with the learned potential PET-MAD, 64 runs (164 atoms): 2,762 to 4,802 s each on 4 vCPUs (AMD EPYC, Intel Xeon).", "r²SCAN relaxation in VASP, 128 runs (164 atoms): 996 to 7,577 s each on 16 vCPUs (AMD EPYC, Intel Xeon).", "HSE06 single point in VASP, 4 runs (164 atoms): 1,537 to 2,194 s each on 16 vCPUs (AMD EPYC, Intel Xeon)."]}